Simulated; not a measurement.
{"formula": "K6InSn2", "space_group": "R-3m", "property": "optical response and colour of a metal", "method": {"name": "r²SCAN", "program": "dft", "known_error": "In our tests on 21 metals, its reflectance near 633 nm missed the measured one by 4 percentage points in the median, but by 19 to 28 in copper, TiN and AuAl₂, and in an earlier test by 38 in VN."}, "notes": ["The spectrum is that of independent particles, without local fields or spin–orbit coupling. The free electrons' damping isn't calculated, but taken as 0.1 eV. The transitions between bands are smeared by 0.1 eV, and their lifetimes, which would smooth peaks and dips, are left out.", "A reflectance is a flat surface's at normal incidence, and the colour is that of its mirror reflection in daylight. They and ε are means over polarisations. The film is free-standing and has that mean ε, and the sunlight is AM1.5G. The sphere is far smaller than the wavelength, and a value for a range is a mean over photon energy. The dip is the lowest clear local minimum from 390 to 750 nm, and its place is only rough.", "The lowest plasmon is taken as the first energy at which ε₁ rises through zero with an ε₂ under 2, or under 5 if that zero is sharp. The strongest peak of energy loss can lie far higher."], "values": {"unscreened_plasma_energy_of_free_electrons_eV": 2.06, "least_unscreened_plasma_energy_over_polarisations_eV": 1.06, "polarisation_of_plasmon_and_onset": "along c", "lowest_plasmon_eV": 6.79, "interband_onset_eV": null, "reflectance_percent": {"450 nm": 47, "550 nm": 36, "633 nm": 42, "650 nm": 44}, "permittivity_at_633_nm": {"ε1": 2.8, "ε2": 6.3}, "dip_in_reflectance": {"wavelength_nm": 580, "reflectance_percent": 34}, "interband_ε2": {"0.5 eV": 5.5, "0.75 eV": 11, "1 eV": 7.6, "1.25 eV": 6.4, "1.5 eV": 21, "2 eV": 6.6, "3 eV": 8.3, "5 eV": 2.1}, "colour_CIELAB": {"L*": 67, "a*": 6, "b*": -10, "C*": 12}, "sunlight_absorbed_by_an_opaque_piece_percent": 61, "daylight_through_a_10_nm_film_percent": 50, "width_of_hyperbolic_range_eV": 0.32, "absorption_of_a_small_sphere_in_water_um2_per_um3": {"400 to 700 nm": 20, "700 to 1350 nm": 5.2}, "mean_interband_ε2_from_800_to_2500_nm": 10}, "structure": {"cell": {"a": 6.304, "c": 33.792}, "sites": [["K", "6c", 0, 0, 0.1895], ["K", "6c", 0, 0, 0.3002], ["K", "6c", 0, 0, 0.4216], ["In", "3a", 0, 0, 0], ["Sn", "6c", 0, 0, 0.0825]], "relaxed_in": "r²SCAN", "starting_structure": "a calculated one from the Alexandria database"}, "ground_state": {"method": "r²SCAN", "program": "dft", "energy_above_hull_meV_per_atom": 0, "magnetic_order": "none"}, "notes_on_the_results": {"notes": ["The free electrons' plasma energy is 2.06 eV (1.1 across c and 3.2 along c). The plasmon is given for light polarised along c, where the crystal conducts best. That polarisation's ε₁ first rises through zero at 0.93 eV, but with an ε₂ of 9.4 that is too damped to count as a plasmon. The lowest zero that is sharp, or has little loss, is the plasmon at 6.79 eV. By axis, the lowest plasmons are: 6.78 eV (a zero at 0.28 eV is too damped) across c and 6.79 eV (a zero at 0.93 eV is too damped) along c.", "Up to 8 eV, the mean ε₂ of the transitions between bands has local peaks of 11 at 0.7 eV, 21 at 1.5 eV, 11 at 2.7 eV and 2.7 at 5.3 eV. For light polarised along c, the ε₂ of the transitions between bands is already over 1 at 0.3 eV, the lowest energy that is looked at, so no onset is given. But it falls under 1 higher up. Counting only energies below 5 eV, it stays there longest from 4.58 eV, and that stretch lasts up to 18 eV, as far as is looked. A clear window, in which it stays under 1 just above the plasmon, is looked for only where the plasmon lies under 5 eV.", "At 633 nm, by axis, ε is 7.8 + 6.5i across c and −7.2 + 5.9i along c. Depending on the polarisation, it reflects 30% across c and 67% along c, a contrast of 37 points.", "Between 0.5 and 5 eV, a small sphere of it in water absorbs with its most prominent peak at 4.01 eV, where its cross-section for each volume is 149 μm² per μm³ and ε is −3.3 + 1.4i for the polarisation that absorbs most. The sphere's plasmon needs ε₁ near −3.5 and a small ε₂.", "From 1.66 eV to 1.98 eV the crystal is hyperbolic: ε₁ is negative for one polarisation and positive for another, and in both larger in size than ε₂. The loss matters least at 1.79 eV, where ε is 8.1 + 3.7i across c and −18 + 8.5i along c. Its lower end is set by the negative ε₁, and just beyond it ε is −31 + 31i along c. Its upper end is set by the negative ε₁, and just beyond it ε is −5.8 + 6.2i along c."]}, "run_times": {"this_property": ["r²SCAN single point with independent-particle optics (9 atoms, 196 k-points, 149 bands, k·p interpolation between the k-points): 2.0 min on 4 vCPUs (Intel Xeon)."]}}